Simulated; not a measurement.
{"fragment": "O2", "formula": "O2", "face": "NiAl(110)", "about": "Part of a network of reactions for the thermal atomic layer deposition of NiAl on itself. The slab was cut from the crystal at rev-vdW-DF2's lattice (a = 2.881 Å), and is 6.2 Å thick, with its lowest 50% of atoms held and Al and Ni outermost. In rev-vdW-DF2 it had the lowest surface energy of 8 endings of 5 low-index faces that aren't polar, each in its smallest cell, at chemical potentials midway between those of the film's equilibria with its two neighbouring solids. In rev-vdW-DF2's tests of this slab with Cl, CO and an adatom, a finer k-mesh than the energies' moved an energy of adsorption by up to 0.02 eV (1.2%), a wider cell (where the site was the same) by 0.01 eV (1.1%), and more held layers by 0.04 eV (2.9%), where the percentages are of those energies' mean size.", "method": "Plane-wave PAW DFT. rev-vdW-DF2 made the structures and vibrations, from starts that learned potentials proposed, and r²SCAN+rVV10, optB88-vdW and RPBE are single points on those structures. optB88-vdW is close kin to rev-vdW-DF2, so their agreement shows little, and RPBE has no dispersion, so it binds large fragments too weakly. A star marks what is adsorbed. Each fragment is alone in its cell on a clean face, where a film that grows is crowded and rough. Energies are electronic, with no zero-point energy unless they say so. The slab is Al32Ni32, with its lowest 32 atoms held, in a cell of 0.94 nm² by 20 Å, with a dipole correction. Its k-mesh is 2×2 shifted for structures and 3×3 for energies, which are extrapolated from a Gaussian smearing of 0.2 eV. Each energy had a search for lower electronic states. rev-vdW-DF2's also tested for a magnet, and the other methods have spin only where it found one. Free molecules and solids were relaxed in rev-vdW-DF2 too, in cells and meshes of their own, and each method has one cutoff for them and the slab. Atoms count as bonded within 1.22 times the sum of their covalent radii plus 0.1 Å, and hollows of different stacking aren't told apart. Wavenumbers are with the slab held still, so by the reduced mass the stretch of a bond to one of its atoms is too low, by up to about half where that atom is much the lighter.", "search": "The learned potential PET-MAD relaxed 40 starts, which were made by bringing the free molecule down onto the face, and as that could put its centre on the slab, 24 more that were docked. It then tried 16 changes to the lowest. Another learned potential relaxed 48 more starts. DFT relaxed 2 of the proposed structures.", "known_errors": ["Against 9 binding energies of H, O and small molecules on Ru, Rh and Ir, derived from measurements, the mean absolute error was 0.33 eV (29% of the mean size) in rev-vdW-DF2, 0.49 (43%) in r²SCAN+rVV10, 0.33 (29%) in optB88-vdW and 0.29 (25%) in RPBE. In rev-vdW-DF2, all of them were too strong. RPBE's error is mostly that of NH₃ and two alkanes, which it binds too weakly or not at all. In rev-vdW-DF2, 7 differences between them of over 0.2 eV (0.61 on average) were 25% off, and 100% had the right sign. So rev-vdW-DF2 missed our pass mark (0.2 eV and 25%, with differences under 50% off and 85% right in sign). Trends between faces are barely tested. No measured case had a halogen, a precursor or a large ligand, or was on Mo or a compound.", "A random 75 early fragments were searched again, about three times as hard and from another seed. In rev-vdW-DF2 that found a state over 0.1 eV lower (3% of a mean formation energy) in 6 of them, by at most 0.8 eV. The larger ones among them had had about 50 to 65 starts on PET-MAD, where later ones have 112."], "first_starts_that_became_something_else_on_PET-MAD": {"2 O*": 37}, "outcome": "No minimum was found in which it stays whole. In rev-vdW-DF2 the lowest of its starts relaxed to 2 O*.", "run_times": ["a search for a fragment's poses with the learned potential PET-MAD (66 atoms): 205 s on 16 vCPUs (AMD EPYC).", "relaxations with a learned potential, and not DFT (66 atoms): 8 s on one shared H100.", "rev-vdW-DF2 relaxation of a slab, 3 runs (64 to 66 atoms): 23 to 89 s each on 16 vCPUs (AMD EPYC).", "rev-vdW-DF2 single point on a slab, with a search for lower electronic states, 2 runs (64 atoms): 11 to 121 s each on 16 vCPUs (AMD EPYC).", "r²SCAN+rVV10 single point on a slab, with a search for lower electronic states (64 atoms): 55 s on 16 vCPUs (AMD EPYC).", "optB88-vdW single point on a slab, with a search for lower electronic states (64 atoms): 19 s on 16 vCPUs (AMD EPYC).", "RPBE single point on a slab, with a search for lower electronic states (64 atoms): 16 s on 16 vCPUs (AMD EPYC)."]}